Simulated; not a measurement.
{"formula": "CsTeSe3", "space_group": "P2_1/c", "property": "point defect", "of": {"defect": "Cl on Se's site", "site": ["Se", "4e", 0.3469, 0.0059, 0.7095]}, "method": {"name": "DD-RSH-CAM supercell at one k-point, with the atoms held where r²SCAN+rVV10 left them after a search in PBEsol, and corrected for its size", "program": "VASP 6.6.1, with our DFT code for the band gap and the permittivities, and pydefect 0.10.1 for the correction", "known_error": "Seventeen donors' levels were 0.19 eV from measured ones on average, but the six deeper than 0.1 eV were 0.4 off and the worst 1.7."}, "notes": ["Charges from +1 to −1 were calculated, in a supercell of 60 atoms whose images lie 10.1 Å apart. There, at one mean-value k-point, away from Γ, VASP relaxed 13 defect structures with PBEsol, and then, with r²SCAN+rVV10, the best at each charge that the defect held. A relaxation stops, often at its first step in the second functional, once it is predicted to gain under 4 meV more in the first or 8 meV in the second, and that gain is counted. One that runs out of steps may have up to 50 meV left. The size correction (after Kumagai and Oba) uses a static permittivity of 8 to 23 by axis. Of three sites it is on the one that is lowest at a charge of +1, by 0.01 and 0.38 eV in PBEsol. Its other charges were started only there, and on another site its levels may differ.", "VASP then ran DD-RSH-CAM on four of the defect's structures and on the perfect cell, with the atoms held. Those are the states that were stable in r²SCAN or might become so, and the hybrid hasn't tested any other charge. The valence-band top is the perfect cell's highest level, moved by r²SCAN's step from its k-point to the true top, and the gap of 1.5 eV is DD-RSH-CAM's by our DFT code. These values leave out spin–orbit coupling, which narrows the ground state's gap by 0.02 eV. DD-RSH-CAM's share of exact exchange falls from 100% at short range to 12% at long range, which is the inverse of the crystal's electronic permittivity, and is half way between at 0.4 Å.", "Only the nearest neighbours are listed, so longer bonds may be left out.", "The remaining notes are on the crystal's structure and ground state.", "Without spin–orbit coupling, a narrow gap in r²SCAN+rVV10 of a compound of Sb, Te, Hg or Tl can be too wide as well as too narrow."], "values": {"host_band_gap_eV": 1.49, "stable_charges": [1, -1], "further_charges_may_be_stable": true, "transition_levels": [{"charges": "+1/-1", "above_valence_band_eV": 0.51, "below_conduction_band_eV": 0.98}]}, "structure": {"cell": {"a": 7.44, "b": 6.756, "c": 13.426, "beta": 95.66}, "sites": [["Cs", "4e", 0.1384, 0.1104, 0.3568], ["Te", "4e", 0.3762, 0.5663, 0.6246], ["Se", "4e", 0.1151, 0.5975, 0.4678], ["Se", "4e", 0.3469, 0.0059, 0.7095], ["Se", "4e", 0.4528, 0.1982, 0.5798]], "relaxed_in": "r²SCAN+rVV10", "starting_structure": "a calculated one from the Materials Project"}, "ground_state": {"method": "r²SCAN+rVV10", "program": "our DFT code", "energy_above_hull_meV_per_atom": 0, "magnetic_order": "none"}, "notes_on_the_results": {"notes": ["As the Fermi level rises through the gap, the defect's charge goes from +1 to −1. (+1/−1) lies 0.51 eV above the valence-band top and 0.98 eV below the conduction-band bottom. It takes more than one electron at once, but there the charge 0 lies 0.03 eV higher, so near that a negative U isn't shown.", "Counting from the valence-band top, the study from r²SCAN+rVV10's energies, in HSE06's gap of 1.3 eV, has (+1/−1) at 0.30 eV. That puts (+1/−1) 1.00 eV below HSE06's conduction-band bottom.", "At a charge of +1, it has 1 Se at 2.83 Å and 2 Te at 3.17 to 3.30 Å, where Se had 1 Se at 2.37 Å and 2 Te at 2.91 to 3.20 Å, and lies 0.3 Å off the site, and one Se atom has moved 0.7 Å away from the defect's site. At a charge of −1, it has 2 Te at 3.05 to 3.09 Å, 2 Cs at 3.31 to 3.43 Å and 3 Se at 3.44 to 3.61 Å, where Se had 2 Se at 2.37 to 3.70 Å and 2 Te at 2.91 to 3.20 Å, and lies 0.8 Å off the site."]}, "run_times": {"this_property": ["Our DFT code, r²SCAN DFPT permittivity and Born charges with their ground state (20 atoms, 36 k-points, further k-points of its own for the field's response): 11 min on 4 vCPUs (AMD EPYC).", "Our DFT code, RPA@r²SCAN dielectric matrix at one q-point with its ground state (20 atoms, 2 k-points, 2,802 empty bands, 100 eV screening cutoff): 2.9 min on 16 vCPUs (AMD EPYC).", "Our DFT code, DD-RSH-CAM single point (20 atoms, 24 k-points): 5.6 min on 32 vCPUs (Intel Xeon).", "Our DFT code, DD-RSH-CAM's screened stand-in single point with band energies (20 atoms, 24 k-points, bands at 3 k-points): 8.4 min on 32 vCPUs (Intel Xeon).", "Our DFT code, r²SCAN single point (20 atoms, 18 k-points): 13 s on 4 vCPUs (Intel Xeon 6975P-C).", "Our DFT code, r²SCAN single point (20 atoms, 60 k-points): 12 s on 16 vCPUs (AMD EPYC).", "Our DFT code, r²SCAN single point with band energies, 4 runs (20 atoms): from 16 s (18 k-points, bands at 10 k-points) to 97 s (18 k-points, bands at 26 k-points) on 4 vCPUs, summing to 4.0 min.", "Our DFT code, HSE06 single point with band energies (20 atoms, 24 k-points, bands at 3 k-points): 6.1 min on 32 vCPUs (Intel Xeon).", "Our DFT code, r²SCAN DFPT Γ-point phonons, permittivity and Born charges with their ground state (20 atoms, 36 k-points, further k-points of its own for the field's response): 4.0 min on 16 vCPUs (AMD EPYC).", "pydefect, finite-size charge corrections, 36 runs: 2 to 6 s each on 4 vCPUs (AMD EPYC), summing to 1.9 min.", "Its runs, timed or not, include those on the perfect crystal, and the semilocal search for the defect's structures."]}}